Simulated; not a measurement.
{"formula": "TiAgIn2", "space_group": "P4/mmm", "property": "optical response and colour of a metal", "method": {"name": "r²SCAN", "program": "dft", "known_error": "In our tests on 21 metals, its reflectance near 633 nm missed the measured one by 4 percentage points in the median, but by 19 to 28 in copper, TiN and AuAl₂, and in an earlier test by 38 in VN."}, "notes": ["The spectrum is that of independent particles, without local fields or spin–orbit coupling. The free electrons' damping isn't calculated, but taken as 0.1 eV. The transitions between bands are smeared by 0.1 eV, and their lifetimes, which would smooth peaks and dips, are left out.", "A reflectance is a flat surface's at normal incidence, and the colour is that of its mirror reflection in daylight. They and ε are means over polarisations. The film is free-standing and has that mean ε, and the sunlight is AM1.5G. The sphere is far smaller than the wavelength, and a value for a range is a mean over photon energy. The dip is the lowest clear local minimum from 390 to 750 nm, and its place is only rough.", "r²SCAN puts the filled d bands of Ag too high, so any transitions from them begin too low, in a true metal by some tenths of an eV. These are the figures of the magnetic order that is given, and can change much with that order. The plasma energy and colour can be far off if the moments are false.", "The lowest plasmon is taken as the first energy at which ε₁ rises through zero with an ε₂ under 2, or under 5 if that zero is sharp. The strongest peak of energy loss can lie far higher. Over 8 eV ε₁ often grazes zero, so the plasmon can be many eV wide, and another zero could have counted. Its energy hasn't been tested against measurement.", "The remaining notes are on the crystal's structure and ground state.", "r²SCAN can give a metal moments that are too large, or that the real one lacks, and can choose the wrong order."], "structure": {"cell": {"a": 4.385, "c": 4.048}, "sites": [["Ti", "1a", 0, 0, 0], ["Ag", "1c", 0.5, 0.5, 0], ["In", "2e", 0, 0.5, 0.5]], "relaxed_in": "r²SCAN", "starting_structure": "a calculated one from the Alexandria database"}, "values": {"unscreened_plasma_energy_of_free_electrons_eV": 3.24, "least_unscreened_plasma_energy_over_polarisations_eV": 2.89, "polarisation_of_plasmon_and_onset": "along c", "lowest_plasmon_eV": 12.28, "interband_onset_eV": null, "reflectance_percent": {"450 nm": 52, "550 nm": 51, "633 nm": 50, "650 nm": 50}, "permittivity_at_633_nm": {"ε1": 8.0, "ε2": 21}, "dip_in_reflectance": {"wavelength_nm": 630, "reflectance_percent": 50}, "interband_ε2": {"0.5 eV": 58, "0.75 eV": 41, "1 eV": 20, "1.25 eV": 20, "1.5 eV": 24, "2 eV": 21, "3 eV": 19, "5 eV": 8.3}, "colour_CIELAB": {"L*": 76, "a*": 0, "b*": -1, "C*": 1}, "sunlight_absorbed_by_an_opaque_piece_percent": 46, "daylight_through_a_10_nm_film_percent": 21, "width_of_hyperbolic_range_eV": 0.0, "absorption_of_a_small_sphere_in_water_um2_per_um3": {"400 to 700 nm": 11, "700 to 1350 nm": 5.2}, "mean_interband_ε2_from_800_to_2500_nm": 30}, "ground_state": {"method": "r²SCAN", "program": "dft", "energy_above_hull_meV_per_atom": 33, "magnetic_order": "antiferromagnetic"}, "notes_on_the_results": {"notes": ["The free electrons' plasma energy is 3.24 eV (2.9 across c and 3.8 along c). The plasmon is given for light polarised along c, where the crystal conducts best. That polarisation's ε₁ first rises through zero at 1.10 eV, but with an ε₂ of 24 that is too damped to count as a plasmon. The lowest zero that is sharp, or has little loss, is the plasmon at 12.28 eV.", "For light polarised along c, the ε₂ of the transitions between bands is already over 1 at 0.3 eV, the lowest energy that is looked at, so no onset is given. A clear window, in which it stays under 1 just above the plasmon, is looked for only where the plasmon lies under 5 eV.", "At 633 nm, depending on the polarisation, it reflects 53% across c and 44% along c, a contrast of 9 points.", "The absorption of a small sphere of it in water has no strong, clear peak between 0.5 and 5 eV, but rises to 56 μm² per μm³ by 5 eV. The sphere's plasmon needs ε₁ near −3.5 and a small ε₂.", "From 1.48 eV to 1.81 eV, ε₁ is negative for one polarisation and positive for another, and that is the widest of several such stretches. But to count as hyperbolic it has to be larger in size than ε₂ in both, and no such range is 0.05 eV wide. Within that stretch it comes nearest at 1.64 eV, where ε is 12 + 22i across c and −3.9 + 21i along c."]}, "run_times": {"this_property": ["r²SCAN single point with independent-particle optics (8 atoms, 588 k-points, 294-point k-mesh for the optics, 114 bands, k·p interpolation between the k-points, spin-polarised): 2.3 min on 4 vCPUs (AMD EPYC)."]}}